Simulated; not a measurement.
{"material": "amorphous Si₈₅Sr₁₅ oxynitride with 52% N", "nominal_atomic_percent": {"N": 30.93, "O": 28.55, "Si": 34.44, "Sr": 6.08}, "how_its_cells_were_made": "The learned potential PET-MAD-S 1.6 cooled 6 melts of about 99 atoms (starting temperature 3800 to 4200 K) at 84 to 93 K/ps, with its pressure corrected to DFT's, to 45% of their starting temperature, and then to 300 K in a few ps. VASP, in r²SCAN+rVV10 without spin, then relaxed each glass's atoms and volume at 0 K. Springs kept the hot anions from pairing. So fast a quench leaves more disorder than a real glass has, and the composition may really crystallise or unmix.", "cell": "Number 3 of 6. One cell's values scatter about the glass's.", "atoms_in_the_cell": {"N": 30, "O": 29, "Si": 34, "Sr": 6}, "structure": {"method": "A learned potential's quench, last relaxed in r²SCAN+rVV10 by our DFT code.", "cubic_cell_side_angstrom": 10.786, "positions_angstrom": {"N": [[6.17, 4.17, 10.66], [4.23, 3.27, 6.39], [9.9, 10.65, 0.54], [10.56, 2.58, 10.79], [9.21, 1.63, 2.2], [1.19, 9.51, 9.65], [6.29, 10.34, 0.57], [8.72, 3.91, 4.12], [7.39, 5.29, 6.45], [5.94, 10.0, 8.75], [0.29, 2.36, 4.15], [3.05, 4.09, 4.03], [6.48, 8.0, 2.19], [10.07, 5.65, 7.66], [3.35, 7.85, 7.47], [2.95, 2.49, 1.56], [4.87, 5.77, 8.59], [7.26, 5.27, 1.7], [7.09, 7.82, 7.7], [2.75, 6.91, 9.97], [7.57, 6.02, 9.25], [6.31, 2.23, 1.93], [6.0, 4.25, 4.59], [2.24, 1.46, 9.82], [10.53, 0.8, 8.7], [10.33, 4.32, 2.24], [7.82, 1.67, 10.41], [7.38, 2.5, 6.38], [0.65, 5.24, 10.4], [3.57, 9.62, 10.52]], "O": [[4.77, 1.9, 4.12], [3.33, 10.59, 7.99], [5.37, 0.96, 6.87], [7.03, 6.6, 4.23], [4.68, 4.55, 2.08], [3.63, 3.74, 9.89], [10.7, 10.45, 3.39], [1.57, 7.69, 1.1], [3.14, 8.6, 4.73], [7.7, 10.44, 6.84], [4.87, 6.74, 5.54], [8.95, 9.42, 9.01], [0.58, 3.36, 8.4], [7.27, 0.88, 4.41], [2.05, 5.4, 7.95], [4.87, 1.56, 10.49], [0.99, 7.32, 6.0], [9.08, 7.38, 6.26], [8.22, 9.9, 2.62], [1.48, 0.4, 5.39], [5.08, 9.39, 6.18], [10.57, 5.64, 4.7], [5.65, 10.51, 3.03], [9.04, 6.73, 2.87], [9.55, 0.64, 5.59], [8.99, 4.52, 10.63], [5.66, 7.85, 10.18], [5.9, 3.15, 8.43], [2.33, 5.29, 1.7]], "Si": [[9.85, 2.88, 3.17], [10.45, 6.49, 6.14], [7.53, 5.19, 10.74], [7.51, 9.44, 8.18], [4.45, 3.48, 4.75], [4.88, 10.37, 7.48], [4.03, 8.11, 5.98], [0.61, 5.03, 8.65], [5.08, 4.24, 9.36], [5.32, 9.44, 10.27], [6.08, 3.97, 1.58], [3.27, 6.49, 8.39], [9.25, 1.54, 0.46], [6.15, 5.8, 5.32], [5.58, 2.54, 6.98], [3.17, 3.94, 2.34], [9.56, 5.28, 3.44], [9.58, 10.73, 2.22], [2.59, 10.63, 9.49], [7.36, 6.7, 2.61], [8.28, 6.42, 7.54], [6.14, 6.93, 8.91], [2.27, 8.44, 10.54], [10.28, 10.24, 9.69], [3.42, 2.33, 10.77], [1.86, 6.14, 0.41], [7.99, 0.97, 5.87], [10.41, 4.19, 0.54], [0.12, 0.8, 4.64], [7.55, 3.89, 5.35], [0.64, 2.0, 9.43], [6.37, 1.31, 0.38], [6.69, 9.59, 2.02], [6.07, 1.29, 3.35]], "Sr": [[8.5, 3.11, 8.6], [2.09, 6.59, 3.89], [1.76, 3.11, 6.07], [1.26, 9.4, 6.93], [3.01, 0.15, 3.42], [7.38, 8.85, 4.93]]}}, "density": {"method": "The volume that VASP's r²SCAN+rVV10 gave after the learned potential's quench.", "known_error": "It was 4% from the measured density (root mean square) in 45 oxide glasses and dense films.", "g_per_cm3": 3.13}, "thermal_conductivity": {"method": "Calculated by the harmonic theory of Allen and Feldman, in r²SCAN+rVV10 without spin, by our plane-wave PAW DFT code. That relaxed the cell's atoms again at its volume, to 0.003 eV/Å, and found its force constants by perturbation theory, at 500 eV and Γ. They were interpolated to 4×4×4 wavevectors, with the long-ranged forces of the Born charges. A mode's diffusivity sums its couplings to the others by the heat flux, and we gave that sum's delta function a Gaussian's standard deviation of 1.6 meV, which is four spacings of the lower half of the modes. The modes have Bose–Einstein statistics, and the structure is frozen at every temperature. Anharmonicity, the long free paths of sound waves, any electrons' heat and a film's interfaces are left out.", "known_error": "It usually reads low, and it failed its check on films. For about 55 bulk oxide glasses at room temperature, it gave a median 0.8 of the measured value, and 0.65 to 1.1 for eight in ten. About a quarter of those were measured as diffusivities, which we multiplied by our own heat capacities. For 19 oxide and nitride films the median was 0.8 too, but that range was 0.5 to 1.6, and it predicted the changes between one laboratory's films no better than assuming none. In–Zn and In–Ga–Zn oxides read 0.45 to 0.75, and no oxide of Hf or Zr could be checked. Other temperatures are nearly unchecked, and the cold values can be much lower still, as Si₃N₄'s was at 100 K.", "at_300_k_w_per_m_k": 0.905, "along_x_y_and_z_at_300_k_w_per_m_k": [0.831, 1.03, 0.856], "by_temperature_w_per_m_k": {"100 K": 0.37, "150 K": 0.564, "200 K": 0.711, "250 K": 0.821, "300 K": 0.905, "400 K": 1.02, "500 K": 1.09, "600 K": 1.14}}, "dielectric_response": {"method": "Perturbation theory in r²SCAN+rVV10 by our DFT code, on a shifted 2×2×2 mesh, with the ions' part from the harmonic modes at Γ. One soft mode can dominate that part in a cell.", "known_error": "These weren't themselves checked against measurements. In 356 oxide cells both constants were a median 2% above those of a method in VASP, whose static constant erred by about 25% against measured oxides. That one was 1.6 to 1.8 times too high for five of nine films with much La or Zr, and only 0.4 to 0.6 of the four highest measured constants, those of Nb₂O₅, SrTa₂O₆, LaLuO₃ and a bismuth borate.", "electronic_dielectric_constant": 3.22, "static_dielectric_constant": 11.8, "mean_born_charges_e": {"N": -2.23, "O": -1.95, "Si": 3.18, "Sr": 2.55}}, "run_times": ["r²SCAN+rVV10 relaxation, perturbation theory with a field and Allen–Feldman sums in our DFT code (99 atoms): 414 s on 16 vCPUs (AMD EPYC)."]}